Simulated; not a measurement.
{"formula": "Cs6CaF8", "space_group": "R-3", "property": "band gap", "method": {"name": "HSE06, without phonons or spin–orbit coupling, but for the values that name the coupling", "program": "dft"}, "notes": ["Coordinates of k are in the reciprocal axes of the conventional cell."], "values": {"band_gap_eV": 7.33, "gap_type": "direct", "valence_top_at": "Γ", "conduction_bottom_at": "Γ", "least_direct_gap_eV": 7.33, "band_gap_with_spin_orbit_eV": 7.33}, "structure": {"cell": {"a": 8.475, "c": 17.484}, "sites": [["Cs", "18f", 0.0229, 0.4089, 0.9123], ["Ca", "3a", 0, 0, 0], ["F", "6c", 0, 0, 0.3424], ["F", "18f", 0.0104, 0.2269, 0.074]], "relaxed_in": "r²SCAN", "starting_structure": "a calculated one from the Alexandria database"}, "ground_state": {"method": "r²SCAN", "program": "dft", "energy_above_hull_meV_per_atom": 53, "band_gap_eV": 6.18, "magnetic_order": "none"}, "notes_on_the_results": {"notes": ["The valence bands are as high at the zone-boundary point k = (0, 0, 1.5), to within 0.01 eV.", "Spin–orbit coupling doesn't change the gap in r²SCAN on this structure, and so is taken not to change HSE06's."], "on_the_method": {"known_error": "In our tests on 19 halides to which it gave over 6 eV, HSE06 was 2 eV narrower than the measured gap on average."}}, "run_times": {"this_property": ["HSE06 single point with band energies (15 atoms, 3×3×3 k-mesh, bands at 3 k-points): 9 s on 16 vCPUs (AMD EPYC).", "r²SCAN+SOC single point with band energies (15 atoms, 3×3×3 k-mesh, with a search for the band edges over many further k-points): 14 s on 16 vCPUs (Intel Xeon).", "Together these used 6.1 vCPU-minutes.", "Of these, the runs added for a study of the band edges with spin–orbit coupling (methods run: r²SCAN+SOC) used 3.7 vCPU-minutes.", "A calculation may also rest on runs that weren't added for it."]}}